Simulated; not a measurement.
{"step": "OH* → H* + O*", "face": "γ-TiAl(110)", "about": "Part of a network of reactions for the thermal atomic layer deposition of TiAl on itself. The slab was cut from the crystal at rev-vdW-DF2's lattice (a = 2.808, c = 4.064 Å), and is 8.4 Å thick, with its lowest 57% of atoms held and Al outermost. Its indices are those of the usual four-atom cell, whose a is √2 times that one. In rev-vdW-DF2 it had the lowest surface energy, by only 1 to 3%, of 8 endings of 5 low-index faces that aren't polar, each in its smallest cell, at chemical potentials midway between those of the film's equilibria with its two neighbouring solids. In rev-vdW-DF2's tests of this slab with Cl, CO and an adatom, a finer k-mesh than the energies' moved an energy of adsorption by up to 0.02 eV (1.3%), a wider cell (where the site was the same) by 0.02 eV (1.4%), and more held layers by 0.09 eV (6.0%), where the percentages are of those energies' mean size. The film is taken to be this form of the crystal, though it may grow in another, or be amorphous. The clean slab has no moment in rev-vdW-DF2, but r²SCAN+rVV10 has a magnetic state that is 5 meV an atom lower, which isn't used.", "method": "Plane-wave PAW DFT in our DFT code. rev-vdW-DF2 made the structures and vibrations, from starts that learned potentials proposed, and r²SCAN+rVV10, optB88-vdW and RPBE are single points on those structures. optB88-vdW is close kin to rev-vdW-DF2, so their agreement shows little, and RPBE has no dispersion, so it binds large fragments too weakly. A star marks what is adsorbed. Each fragment is alone in its cell on a clean face, where a film that grows is crowded and rough. Energies are electronic, with no zero-point energy unless they say so. The slab is Al48Ti36, with its lowest 48 atoms held, in a cell of 1.37 nm² by 22.5 Å, with a dipole correction. Its k-mesh is 2×2 shifted for structures and 3×3 for energies, which are extrapolated from a Gaussian smearing of 0.2 eV. Each energy had a search for lower electronic states. rev-vdW-DF2's also tested for a magnet, and the other methods have spin only where it found one. Wavenumbers are with the slab held still, so by the reduced mass the stretch of a bond to one of its atoms is too low, by up to about half where that atom is much the lighter. Reactants and products are each at their lowest found, and apart, from runs that aren't among those timed here. Atoms count as bonded within 1.22 times the sum of their covalent radii plus 0.1 Å, and hollows of different stacking aren't told apart.", "search": "The learned potential PET-MAD began 18 scans and 40 guesses with the bonds half made, and refined the lowest, which it also tried at 24 other places. Another learned potential climbed from 32 copies of the lowest tops. DFT tried 2 of the lowest paths, and a lower one may exist. Moves between sites and conformers are taken to be faster than the step. One calculator jumped between all these structures, which is the likely cause of any warning on its trajectory's energy.", "known_errors": ["Against 15 barriers of small molecules on Ru, Rh, Ir and NiAl, derived from measurements (three are those of functionals that match molecular beams, one of them RPBE), the mean absolute error was 0.41 eV (46% of the mean size) in rev-vdW-DF2, 0.50 (55%) in r²SCAN+rVV10, 0.35 (39%) in optB88-vdW and 0.16 (18%) in RPBE. On average rev-vdW-DF2 put the 7 from the gas 0.56 eV (77%) too low, the 5 splittings on the surface 0.29 eV (31%) too low and the 3 recombinations 0.28 eV (22%) too high. In rev-vdW-DF2, 29 differences between them of over 0.2 eV (0.87 on average) were 58% off, and 86% had the right sign. So rev-vdW-DF2 missed our pass mark (0.2 eV and 25%, with differences under 50% off and 85% right in sign). RPBE met it. Trends between faces are barely tested. No measured case had a halogen, a precursor or a large ligand, or was on Mo or a silicide.", "A random 162 steps were searched again on PET-MAD alone, about three times as hard and from another seed. In rev-vdW-DF2 its top was over 0.1 eV lower (about 14% of a typical barrier) in 24, and that much higher in 11. Only 10 of the lower ones were converged saddles that lead to the products, and those were at most 0.5 eV lower.", "As a test of the program alone, VASP made r²SCAN+rVV10 single points on the same structures for 1099 steps of smaller fragments without spin. Its barriers differed from our DFT code's by a mean 0.004 eV (0.6% of their mean size), and by at most 0.03."], "outcome": "The top is a saddle that was converged on DFT's forces, with a negative curvature along its mode. DFT relaxations from its two sides gave the structures before and after it. Those could stop at 0.05 eV/Å, so either may be a shelf and no true minimum.", "top_above_the_reactants_eV": {"rev-vdW-DF2": 0.52, "r²SCAN+rVV10": 0.57, "optB88-vdW": 0.53, "RPBE": 0.67, "range": "0.15 eV, 26% of their mean size (0.05 eV without RPBE)"}, "reaction_energy_eV": {"rev-vdW-DF2": -1.37, "r²SCAN+rVV10": -1.39, "optB88-vdW": -1.43, "RPBE": -1.02, "range": "0.41 eV, 31% of their mean size (0.06 eV without RPBE)", "signs": "agree"}, "rates": {"about": "By transition-state theory, at kT/h over the highest in free energy of the top and the two sides, with no tunnelling, diffusion or count of equivalent paths. Where two fragments meet, a constant is per site, and is to be multiplied by both coverages. The adsorbate's atoms vibrate harmonically on a rigid slab, with imaginary modes and those under 50 cm⁻¹ raised to that, which understates the entropy of what is loosely bound.", "°C": [200, 300, 400], "forward": {"rev-vdW-DF2_zero_point_change_to_the_top_eV": -0.18, "rev-vdW-DF2_prefactor_over_the_top_at_300_°C_per_s": "4.5e+12", "log10_rate_constant_per_s": {"rev-vdW-DF2": [9.0, 9.6, 10.1], "r²SCAN+rVV10": [8.4, 9.2, 9.7], "optB88-vdW": [8.9, 9.6, 10.1], "RPBE": [7.3, 8.3, 9.0], "range": [1.7, 1.3, 1.1], "range_without_RPBE": [0.6, 0.4, 0.4]}}, "backward": {"rev-vdW-DF2_zero_point_change_to_the_top_eV": -0.07, "rev-vdW-DF2_prefactor_over_the_top_at_300_°C_per_s": "1.3e+13", "log10_rate_constant_per_s": {"rev-vdW-DF2": [-6.3, -2.9, -0.4], "r²SCAN+rVV10": [-7.2, -3.6, -1.1], "optB88-vdW": [-7.1, -3.5, -1.0], "RPBE": [-4.3, -1.2, 1.0], "range": [2.9, 2.4, 2.1], "range_without_RPBE": [0.9, 0.7, 0.7]}}}, "in_rev-vdW-DF2": {"apart": {"OH*": "O to 2 Al", "H*": "H to 1 Al and 2 Ti", "O*": "O to 2 Al and 2 Ti"}, "along_the_path": {"before": {"eV_against_the_top_on_the_structures_mesh": -0.53, "parting_O1–H2_Å": 0.98, "bonded": "O to 2 Al"}, "top": {"eV_against_the_top_on_the_structures_mesh": 0.0, "parting_O1–H2_Å": 1.31, "bonded": "O to 2 Al and 1 Ti; H to 1 Ti"}, "after": {"eV_against_the_top_on_the_structures_mesh": -1.62, "parting_O1–H2_Å": 2.44, "bonded": "O to 2 Al and 1 Ti; H to 1 Al and 2 Ti"}}, "at_the_top": {"bonds_to_the_slab_Å": {"O1–Al(s)": [1.83, 1.86], "O1–Ti(s)": [2.37], "H2–Ti(s)": [1.98]}, "bader_charge_e": -1.54, "bader_charges_e": {"O1": -1.55, "H2": 0.01}, "work_function_eV": {"clean": 4.29, "with_it": 4.26}, "d_band_centre_of_the_bonded_atoms_when_clean_eV": 1.13, "largest_move_of_a_slab_atom_Å": 0.12, "wavenumbers_cm-1": "1380i 246 374 448 572 1210", "structure_Å": "O1 0.00 0.00 0.73; H2 -1.28 0.30 0.67; Ti(s) -1.25 -0.07 -1.28; Al(s) 0.91 1.42 0.02; Al(s) 0.80 -1.53 0.04"}}, "run_times": ["a search for a fragment's poses with the learned potential PET-MAD (86 atoms): 121 s on 16 vCPUs (AMD EPYC).", "a search for a step's saddles with the learned potential PET-MAD (86 atoms): 786 s on 16 vCPUs (AMD EPYC).", "rev-vdW-DF2 search for a saddle and its ends in our DFT code, with the learned potential PET-MAD choosing the steps (86 atoms): 397 s on 16 vCPUs (AMD EPYC).", "rev-vdW-DF2 relaxation of a slab in our DFT code (84 atoms): 24 s on 16 vCPUs (AMD EPYC).", "rev-vdW-DF2 single point on a slab in our DFT code, with a search for lower electronic states, 3 runs (84 to 86 atoms): 16 to 269 s each on 16 vCPUs (AMD EPYC).", "r²SCAN+rVV10 single point on a slab in our DFT code, with a search for lower electronic states, 2 runs (84 to 86 atoms): 80 to 304 s each on 16 vCPUs (AMD EPYC, Intel Xeon).", "optB88-vdW single point on a slab in our DFT code, with a search for lower electronic states, 2 runs (84 to 86 atoms): 33 to 35 s each on 16 vCPUs (AMD EPYC).", "RPBE single point on a slab in our DFT code, with a search for lower electronic states, 2 runs (84 to 86 atoms): 23 to 102 s each on 16 vCPUs (AMD EPYC, Intel Xeon).", "searches for saddles and their ends with a learned potential, and not DFT (86 atoms): 20 s on one shared H100.", "rev-vdW-DF2 force constants of an adsorbate by finite differences in our DFT code (86 atoms): 196 s on 16 vCPUs (Intel Xeon)."]}